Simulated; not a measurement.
{"formula": "RbOsF6", "space_group": "R-3", "property": "effective masses", "method": {"name": "r²SCAN without spin–orbit coupling or phonons, as the bare bands' conductivity masses, averaged over each edge's carriers at 300 K", "program": "The DFT code and BoltzTraP2 26.3.1"}, "notes": ["A carrier's mass is the harmonic mean over directions.", "The distance to the next band is the least at one k-point, among the states within 0.1 eV of the edge.", "Spin–orbit coupling on its heavy atoms can change the masses markedly.", "The moments are held in their order, which a real crystal may have lost at 300 K. Another order, even of nearly the same energy, can halve or double a heavy mass.", "Values are capped at 50 mₑ. A heavier mass is only rough, and the interpolation's noise can make it far too light.", "The remaining notes are on the crystal's structure and ground state.", "With spin–orbit coupling a gap in r²SCAN is usually too narrow, so it needn't be nearer the real one than the gap without.", "The magnetic orders were compared without spin–orbit coupling, which is strong on Os, and can change which is lowest.", "r²SCAN can choose the wrong magnetic order, or give one to a crystal that really has none."], "caution": "Some of these results are doubtful; see the notes after them.", "values": {"electron_mass_mₑ": "over 50", "electron_masses_by_direction_mₑ": {"in the ab plane": "over 50", "along c": "over 50"}, "electron_density_of_states_mass_mₑ": "over 50", "distance_to_the_next_conduction_band_of_its_spin_eV": 0.01, "hole_mass_mₑ": "over 50", "hole_masses_by_direction_mₑ": {"in the ab plane": "over 50", "along c": "over 50"}, "hole_density_of_states_mass_mₑ": "over 50", "distance_to_the_next_valence_band_of_its_spin_eV": 0.0}, "structure": {"cell": {"a": 7.595, "c": 7.619}, "sites": [["Rb", "3a", 0, 0, 0], ["Os", "3b", 0, 0, 0.5], ["F", "18f", 0.0575, 0.223, 0.6468]], "relaxed_in": "r²SCAN", "starting_structure": "a calculated one, made by putting other elements into a structure from the Materials Project or the Crystallography Open Database and relaxing it with the learned potential PET-OMat"}, "ground_state": {"method": "r²SCAN", "program": "dft", "energy_above_hull_meV_per_atom": 0, "magnetic_order": "antiferromagnetic"}, "notes_on_the_results": {"notes": ["Electrons: 340 mₑ in the ab plane and 240 along c, with a harmonic mean of 300. Their density-of-states mass, with all bands and valleys, is 57 mₑ. At the edge's own wavevector, the next band of its spin lies 0.02 eV higher. Among the states within 0.1 eV of the edge, that vertical distance falls to about 0.01 eV.", "Holes: 180 mₑ in the ab plane and 130 along c, with a harmonic mean of 160. Their density-of-states mass, with all bands and valleys, is 55 mₑ. At the edge's own wavevector, the next band of its spin lies 0.03 eV lower. Among the states within 0.1 eV of the edge, that vertical distance falls to zero.", "The gap of these bands, 2.28 eV, is well under HSE06's, 3.83, so their edges may be other states than the real ones, or have other shapes.", "The magnetic cell is twice as large as the crystal's primitive cell. That folds the bands, so the next band can be the same one, brought from another wavevector.", "The interpolation failed our checks on a uniform k-mesh of 216 points, so these masses are from one of 640, with any finer points near the band edges.", "The remaining notes are on the crystal's structure and ground state.", "Without a U, the gap in r²SCAN of a compound with moments on an open d shell can be several times too narrow."], "on_the_method": {"known_error": "We have no test on magnets or on bands as narrow as its electrons' and holes', whose masses depend strongly on the functional, and whose real carriers often hop as small polarons."}}, "run_times": {"this_property": ["r²SCAN single point with band energies, 8 runs (16 atoms, 162 k-points, spin-polarised): from 5 s (bands at 40 k-points) to 75 s (bands at 320 k-points) on 16 vCPUs, summing to 4.8 min.", "BoltzTraP2, band interpolation and Boltzmann transport, 2 runs (16 atoms, 12 bands): 5 s (40 irreducible k-points) and 5 s (112 irreducible k-points) on 4 vCPUs (AMD EPYC).", "Together these used 77 vCPU-minutes."]}}